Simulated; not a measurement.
{"formula": "C12H8O2", "space_group": "P2_1/c", "property": "band gap under pressure", "method": {"name": "r²SCAN+rVV10, from cells of slightly less and more volume with the shape and atoms relaxed, at 0 K", "program": "dft", "known_error": "In our tests of r²SCAN on nine mostly stiff crystals without moments, the gap's dE/d ln V was on average 1.0 eV from the measured one and its dE/dP 7 meV per GPa, though a soft crystal's error per GPa can be many times that."}, "notes": ["Its molecules, chains or layers are only weakly bound to one another, so the modulus, and any slope per GPa, is rough."], "caution": "The crystal's structure or ground state is in some doubt; see the notes after the results.", "structure": {"cell": {"a": 3.66, "b": 11.792, "c": 9.41, "beta": 89.71}, "sites": [["C", "4e", 0.0752, 0.1227, 0.1958], ["C", "4e", 0.1757, 0.1903, 0.3189], ["C", "4e", 0.1759, 0.0031, 0.1997], ["C", "4e", 0.3321, 0.5429, 0.8162], ["C", "4e", 0.3424, 0.1439, 0.4326], ["C", "4e", 0.4209, 0.0243, 0.4395], ["H", "4e", 0.1089, 0.2202, 0.8173], ["H", "4e", 0.1166, 0.5477, 0.6064], ["H", "4e", 0.3888, 0.6329, 0.8171], ["H", "4e", 0.4155, 0.1988, 0.5198], ["O", "4e", 0.0925, 0.6643, 0.4059]], "relaxed_in": "r²SCAN+rVV10", "starting_structure": "a measured one from the Crystallography Open Database"}, "values": {"gap_slope_with_pressure_meV_per_GPa": -145, "gap_slope_with_log_volume_eV": 2.09, "least_direct_gap_slope_with_log_volume_eV": 2.16, "hydrostatic_bulk_modulus_GPa": 14.4}, "ground_state": {"method": "r²SCAN+rVV10", "program": "dft", "energy_above_hull_meV_per_atom": 276, "band_gap_eV": 0.98, "magnetic_order": "none"}, "notes_on_the_results": {"notes": ["With 2% less and more volume (steps of 0.02 in ln V), and the shape and atoms relaxed, the pressure changes by +0.31 and −0.27 GPa, which is a bulk modulus of 14.4 GPa. Each 1% of volume changes a by 0.50%, b by 0.26% and c by 0.24%, and the angles too.", "The r²SCAN+rVV10 gap changes by −43 meV when squeezed and by +41 meV when stretched, so dE/d ln V is 2.09 eV and dE/dP is −145.1 meV per GPa.", "The least direct gap changes by −44 meV when squeezed and by +42 meV when stretched, so its dE/d ln V is 2.16 eV and its dE/dP is −149.9 meV per GPa.", "The remaining notes are on the crystal's structure and ground state.", "Another structure of this formula, one from the Materials Project in space group Pbcn, whose strongest bonds, judged by their lengths, form chains, lies 27 meV per atom below the crystal.", "In our tests on crystals of molecules, so narrow a gap in r²SCAN+rVV10 was typically 25 to 40% narrower than HSE06's, which may itself be too narrow."]}, "run_times": {"this_property": ["r²SCAN+rVV10 relaxation in a fixed cell, 9 runs (44 atoms, 96 k-points): from 8 s (1 step) to 67 s (7 steps) on 16 vCPUs, summing to 4.7 min.", "r²SCAN+rVV10 single point with band energies, 3 runs (44 atoms, bands at 24 k-points): from 6 s (56 k-points) to 9 s (24 k-points) on 16 vCPUs, summing to 22 s.", "Together these used 80 vCPU-minutes."]}}